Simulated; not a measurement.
{"series": "Crystals of Sc with 3 ligands bound by 5 C", "what_changes": "the ligands, or the crystal's form", "about": "These values are gathered from the members' own records, and the series may have further members that aren't given here. A pair of members is compared in the methods that have both. The methods disagree on it if two put it in opposite orders, each by more than any stated margin, and it's otherwise too close to tell if one is within that margin. Signs are counted likewise. A percentage is null where the mean size is within the margin. Agreement between methods doesn't show that they're right.", "quantities": [{"quantity": "the static energy of sublimation, in kJ/mol", "methods_and_checks": ["Plane-wave PAW DFT in VASP 6.6.1, at 520 eV, without spin–orbit coupling. rev-vdW-DF2 relaxed the crystal, with its cell and in its starting symmetry unless a mode at Γ proved clearly unstable, and the free molecule. r²SCAN-D4, r²SCAN+rVV10 and, in all but the dearest crystals, PBE0-D4 are single points on those structures. The compound is taken to stay this crystal and to evaporate whole: melting, other crystal forms, the loss of a ligand and decomposition weren't calculated, so a value doesn't show that it can be sublimed. In a check against measurements, rev-vdW-DF2 met our marks for enthalpies and temperatures, but missed our mark for changes between like compounds. They're mostly halides, carbonyls, cyclopentadienyls and β-diketonates, with no amide or alkoxide. Some vibrations, single points and gases' shapes were redone after its first scores. On 69 measured crystals the enthalpy's mean error was 13% in rev-vdW-DF2, 13% in r²SCAN-D4, 19% in r²SCAN+rVV10 and 11% in PBE0-D4, with biases of +8%, +3%, +17% and +3%. Part of that is the measurements', as two of one compound differ by 13% on average, in the 39 that have several. In rev-vdW-DF2 the change between 92 like pairs was off by 14 kJ/mol (81% of its mean size), with the right sign in 40 of the 53 changes of 10 kJ/mol or more. On 29, the kelvins at which a measured pressure is reached were off by 8%, 12%, 8% and 12%, in that order of methods, and the pressures by a mean 1.0, 1.6, 1.0 and 1.7 powers of ten. For the 16 metal-organics, hypothetical packings included, log10 of the calculated pressure over the measured one averaged +1.2, +1.9, +0.1 and +2.4, and 9 M(acac)3's entropies of sublimation were 12 to 20% too high, which r²SCAN+rVV10's high enthalpies offset. Hypothetical packings were off by 24% in 25 enthalpies and 15% in 6 temperatures, in rev-vdW-DF2. The worst temperature, ZrBr4's, was off by -44%."], "members": [{"member": "Sc(C5H5)3 (C5H5 is c1cc[cH-]c1) in P2_12_12_1, hypothetical, packed as its analogue in COD 4107225", "rev-vdW-DF2": 117.7, "r²SCAN-D4": 106.9, "r²SCAN+rVV10": 123.3, "PBE0-D4": 103.0}, {"member": "Sc(C5HMe4)3 (C5HMe4 is Cc1c(C)c(C)[cH-]c1C) in R-3, hypothetical, packed as its analogue in COD 4076178", "rev-vdW-DF2": 151.8, "r²SCAN-D4": 133.1, "r²SCAN+rVV10": 158.7, "PBE0-D4": 121.3}, {"member": "Sc(C5H4SiMe3)3 (C5H4SiMe3 is C[Si](C)(C)c1cc[cH-]c1) in Pbca, hypothetical, packed as its analogue in COD 4080715", "rev-vdW-DF2": 150.6, "r²SCAN-D4": 128.4, "r²SCAN+rVV10": 149.1, "PBE0-D4": 127.7}], "agreement": {"margin": 2.0, "all methods": {"on_each_member's_sign": {"agree": 3, "disagree": 0}, "on_each_pair's_order": {"agree": 2, "disagree": 1}}, "r²SCAN-D4 against rev-vdW-DF2": {"on_each_member's_sign": {"agree": 3, "disagree": 0}, "on_each_pair's_order": {"agree": 2, "disagree": 0, "too_close_to_tell": 1}, "mean_difference": -17.2, "mean_absolute_difference_as_percent_of_the_mean_size": 12.3, "mean_absolute_difference_in_changes_between_members_as_percent_of_their_mean_size": 33.4}, "r²SCAN+rVV10 against rev-vdW-DF2": {"on_each_member's_sign": {"agree": 3, "disagree": 0}, "on_each_pair's_order": {"agree": 2, "disagree": 0, "too_close_to_tell": 1}, "mean_difference": 3.67, "mean_absolute_difference_as_percent_of_the_mean_size": 3.3, "mean_absolute_difference_in_changes_between_members_as_percent_of_their_mean_size": 24.6}, "PBE0-D4 against rev-vdW-DF2": {"on_each_member's_sign": {"agree": 3, "disagree": 0}, "on_each_pair's_order": {"agree": 2, "disagree": 0, "too_close_to_tell": 1}, "mean_difference": -22.7, "mean_absolute_difference_as_percent_of_the_mean_size": 16.2, "mean_absolute_difference_in_changes_between_members_as_percent_of_their_mean_size": 46.3}}}, {"quantity": "the temperature at which the crystal's vapour pressure is 133 Pa, in K", "methods_and_checks": ["Plane-wave PAW DFT in VASP 6.6.1, at 520 eV, without spin–orbit coupling. rev-vdW-DF2 relaxed the crystal, with its cell and in its starting symmetry unless a mode at Γ proved clearly unstable, and the free molecule. r²SCAN-D4, r²SCAN+rVV10 and, in all but the dearest crystals, PBE0-D4 are single points on those structures. The compound is taken to stay this crystal and to evaporate whole: melting, other crystal forms, the loss of a ligand and decomposition weren't calculated, so a value doesn't show that it can be sublimed. Every method shares rev-vdW-DF2's harmonic vibrations. The crystal has no thermal expansion or disorder, which overstates the entropy of sublimation and the pressure. The gas is ideal, with one conformer and any mirror image. Above its melting point the real pressure is the liquid's, which is lower. In a check against measurements, rev-vdW-DF2 met our marks for enthalpies and temperatures, but missed our mark for changes between like compounds. They're mostly halides, carbonyls, cyclopentadienyls and β-diketonates, with no amide or alkoxide. Some vibrations, single points and gases' shapes were redone after its first scores. On 69 measured crystals the enthalpy's mean error was 13% in rev-vdW-DF2, 13% in r²SCAN-D4, 19% in r²SCAN+rVV10 and 11% in PBE0-D4, with biases of +8%, +3%, +17% and +3%. Part of that is the measurements', as two of one compound differ by 13% on average, in the 39 that have several. In rev-vdW-DF2 the change between 92 like pairs was off by 14 kJ/mol (81% of its mean size), with the right sign in 40 of the 53 changes of 10 kJ/mol or more. On 29, the kelvins at which a measured pressure is reached were off by 8%, 12%, 8% and 12%, in that order of methods, and the pressures by a mean 1.0, 1.6, 1.0 and 1.7 powers of ten. For the 16 metal-organics, hypothetical packings included, log10 of the calculated pressure over the measured one averaged +1.2, +1.9, +0.1 and +2.4, and 9 M(acac)3's entropies of sublimation were 12 to 20% too high, which r²SCAN+rVV10's high enthalpies offset. Hypothetical packings were off by 24% in 25 enthalpies and 15% in 6 temperatures, in rev-vdW-DF2. The worst temperature, ZrBr4's, was off by -44%."], "members": [{"member": "Sc(C5H5)3 (C5H5 is c1cc[cH-]c1) in P2_12_12_1, hypothetical, packed as its analogue in COD 4107225", "rev-vdW-DF2": 440.0, "r²SCAN-D4": 397.0, "r²SCAN+rVV10": 463.0, "PBE0-D4": 382.0}, {"member": "Sc(C5HMe4)3 (C5HMe4 is Cc1c(C)c(C)[cH-]c1C) in R-3, hypothetical, packed as its analogue in COD 4076178", "rev-vdW-DF2": 500.0, "r²SCAN-D4": 435.0, "r²SCAN+rVV10": 525.0, "PBE0-D4": 394.0}], "agreement": {"margin": 5.0, "all methods": {"on_each_member's_sign": {"agree": 2, "disagree": 0}, "on_each_pair's_order": {"agree": 1, "disagree": 0}}, "r²SCAN-D4 against rev-vdW-DF2": {"on_each_member's_sign": {"agree": 2, "disagree": 0}, "on_each_pair's_order": {"agree": 1, "disagree": 0}, "mean_difference": -54.0, "mean_absolute_difference_as_percent_of_the_mean_size": 11.5, "mean_absolute_difference_in_changes_between_members_as_percent_of_their_mean_size": 36.7}, "r²SCAN+rVV10 against rev-vdW-DF2": {"on_each_member's_sign": {"agree": 2, "disagree": 0}, "on_each_pair's_order": {"agree": 1, "disagree": 0}, "mean_difference": 24.0, "mean_absolute_difference_as_percent_of_the_mean_size": 5.1, "mean_absolute_difference_in_changes_between_members_as_percent_of_their_mean_size": 3.3}, "PBE0-D4 against rev-vdW-DF2": {"on_each_member's_sign": {"agree": 2, "disagree": 0}, "on_each_pair's_order": {"agree": 1, "disagree": 0}, "mean_difference": -82.0, "mean_absolute_difference_as_percent_of_the_mean_size": 17.4, "mean_absolute_difference_in_changes_between_members_as_percent_of_their_mean_size": 80.0}}}]}